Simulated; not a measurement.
{"formula": "Sr2H3B5O11", "space_group": "C2", "property": "effective masses", "method": {"name": "r²SCAN without spin–orbit coupling or phonons, as the bare bands' conductivity masses, averaged over each edge's carriers at 300 K", "program": "The DFT code and BoltzTraP2 26.3.1", "known_error": "We have no test on bands as narrow as its holes', whose masses depend strongly on the functional, and whose real carriers often hop as small polarons, while in our tests the electrons' masses of 12 semiconductors were 8% off HSE06's."}, "notes": ["A carrier's mass is the harmonic mean over directions.", "The distance to the next band is the least at one k-point, among the states within 0.1 eV of the edge.", "Coordinates of k are in the reciprocal axes of the conventional cell.", "The remaining notes are on the crystal's structure and ground state.", "The gap in r²SCAN is typically 20 to 30% too narrow, by our tests."], "values": {"electron_mass_mₑ": 0.58, "electron_masses_by_direction_mₑ": {"at 22° from [101]": 0.53, "along b": 0.57, "at 9° from [10−1]": 0.64}, "electron_density_of_states_mass_mₑ": 0.57, "effective_density_of_conduction_states_at_300_K_per_cm3": 1.1e+19, "conduction_bottom_at": "Γ", "distance_to_the_next_conduction_band_eV": 1.42, "hole_mass_mₑ": 6.7, "hole_masses_by_direction_mₑ": {"along b": 4.8, "at 8° from the normal to the ab plane": 6.7, "at 8° from a": 11}, "hole_density_of_states_mass_mₑ": 8.7, "effective_density_of_valence_states_at_300_K_per_cm3": 6.4e+20, "valence_top_at": "near k = (0.13, 0, −0.38)", "distance_to_the_next_valence_band_eV": 0.03}, "structure": {"cell": {"a": 10.231, "b": 8.017, "c": 6.384, "beta": 127.71}, "sites": [["Sr", "4c", 0.2033, 0, 0.9139], ["H", "2a", 0, 0.7256, 0], ["H", "4c", -0.0151, 0.6922, 0.7147], ["B", "2b", 0, 0.3839, 0.5], ["B", "4c", 0.0736, 0.2167, 0.2546], ["B", "4c", 0.2327, 0.4688, 0.4922], ["O", "2a", 0, 0.1391, 0], ["O", "4c", 0.0527, 0.2915, 0.7358], ["O", "4c", 0.0679, 0.7246, 0.8969], ["O", "4c", 0.1435, 0.4935, 0.5838], ["O", "4c", 0.1455, 0.0754, 0.4518], ["O", "4c", 0.2012, 0.3399, 0.3257]], "relaxed_in": "r²SCAN", "starting_structure": "a measured one from the Crystallography Open Database"}, "ground_state": {"method": "r²SCAN", "program": "dft", "energy_above_hull_meV_per_atom": 0, "magnetic_order": "none"}, "run_times": {"this_property": ["r²SCAN single point with band energies, 5 runs (21 atoms, 45 k-points): from 13 s (bands at 74 k-points) to 32 s (bands at 320 k-points) on 16 vCPUs (AMD EPYC), summing to 1.9 min.", "r²SCAN single point with band energies (21 atoms, 45 k-points, bands at 1 k-point): 11 s on 4 vCPUs (AMD EPYC).", "BoltzTraP2, band interpolation and Boltzmann transport (21 atoms, 6 bands, 468 irreducible k-points): 6 s on 4 vCPUs (AMD EPYC).", "Together these used 31 vCPU-minutes."]}}